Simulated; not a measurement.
{"formula": "SrMoF6", "space_group": "P-1", "property": "lattice thermal conductivity", "of": {"temperature_K": 300}, "method": {"name": "the phonons' Boltzmann equation with three-phonon, four-phonon and isotope scattering but none by spins, and wave-like tunnelling between branches, on forces from r²SCAN+U", "program": "The DFT code, phono3py 4.13 and FourPhonon 1.3, with our own scripts for the force constants", "known_error": "In our tests near 300 K, some in PBEsol, crystals that were too anharmonic for this method or had imaginary modes came out at 0.3 to 4 times the measured value."}, "notes": ["The crystal is taken as perfectly ordered, and any mixing of its elements on one kind of site, as in a solid solution, would usually lower the conductivity, and greatly if their masses differ widely.", "The forces are those of the antiferromagnetic state that was calculated, at 0 K. Heat that the spins carry is left out, and so is their scattering of phonons. That scattering would lower the lattice's part, above all where the spins are disordered. In our test at 300 K, MnF₂, MnO and MnTe, and NiO and Fe₂O₃ with a U, came out at 0.7 to 1.4 times their measured conductivities, but Cr₂O₃ at 3.4 times.", "An element's sites are numbered in the order in which the structure lists them.", "Wavevectors q are in the reciprocal axes of the conventional cell.", "The remaining notes are on the crystal's structure and ground state.", "The gap in r²SCAN+U may be too narrow, but a U on Mo or W can also open a gap in a crystal that is really a metal.", "r²SCAN+U can choose the wrong magnetic order, or give one to a crystal that really has none.", "With a U, an order of the d orbitals can distort a crystal far more than it really does."], "caution": "Some of these results are doubtful; see the notes after them.", "structure": {"cell": {"a": 4.583, "b": 4.828, "c": 4.863, "alpha": 96.38, "beta": 97, "gamma": 97.85}, "sites": [["Sr", "1a", 0, 0, 0], ["Mo", "1h", 0.5, 0.5, 0.5], ["F", "2i", 0.1519, 0.5666, 0.2608], ["F", "2i", 0.2615, 0.1578, 0.5692], ["F", "2i", 0.4443, 0.7484, 0.8455]], "relaxed_in": "r²SCAN+U (U = 2.7 eV on Mo)", "starting_structure": "a guess, made by putting other elements into another crystal's structure, and relaxing or resizing it with learned potentials"}, "values": {"conductivity_W_per_m_K": null}, "ground_state": {"method": "r²SCAN+U", "program": "dft", "energy_above_hull_meV_per_atom": 0, "magnetic_order": "antiferromagnetic"}, "notes_on_the_results": {"notes": ["Those differ slightly, which adds to the error of any difference between the runs, and can by itself fail a check.", "The conductivity isn't settled, since at 300 K the calculated widths of its phonons are on average 8.6% of their frequencies, and we trust this perturbation theory only up to 8%. The fitted force constants give no imaginary phonon.", "The solution itself came to 1.40 W/(m K), as a mean over directions. That and the figures below may be far off, and count as no values. In our tests, crystals that were too anharmonic mostly came out at 0.4 to 0.9 times their measured conductivities, but CuI at 4 times. The force constants were fitted to the forces in 86 randomly displaced supercells, with Born charges found by perturbation theory with PBEsol+U, on the crystal as relaxed in that, with a U of 4.38 eV on Mo.", "By direction, the solution came to 1.45 W/(m K) along a, 1.35 along b and 1.31 along c, and its principal values are 1.20, 1.38 and 1.62. The lowest lies 43° from b.", "The heat capacity is 2.68 MJ/(m³ K). In displacements as large as classical thermal motion's, the cubic forces are 20% of the harmonic ones. The strongest bonds set that figure, which says little of a loosely held atom. Over all the modes, most of which carry little heat, the phonons' widths are on average 8.6% of their frequencies. Four-phonon collisions make 13% of the scattering of those that carry the heat.", "Half of the heat is carried by phonons below 76 cm⁻¹, and nine tenths below 496, in a spectrum that reaches 657 and whose widest gap runs from 331 to 415. Half is carried by free paths of over 1.4 nm, in modes that hold 4.6% of the heat capacity. Half is carried by phonons that are faster than 2.1 km/s, and half by those that live longer than 0.68 ps. These medians follow whichever modes still carry the heat, so more scattering can raise them.", "By frequency, in steps of 100 cm⁻¹ from zero, the shares of the heat are 61, 15, 9, 1, 4 and 7%, with 2% above 600. By branch, counted from the lowest at each wavevector, the first 6 carry 15, 20, 18, 6, 5 and 2%, and the other 18 together 33%.", "These are the 8 modes with the largest shares of the heat on this mesh of 1,331 wavevectors, each with its number of equivalent wavevectors, its frequency, speed and lifetime, and their joint share: branch 3 at q = (0, 1/11, 0), ×2, 26 cm⁻¹, 4.7 km/s, 8.1 ps, 2.0%; branch 3 at q = (0, 0, 1/11), ×2, 24 cm⁻¹, 3.8 km/s, 8.6 ps, 1.4%; branch 3 at q = (1/11, 0, 0), ×2, 29 cm⁻¹, 4.6 km/s, 4.6 ps, 1.2%; branch 2 at q = (0, 0, 1/11), ×2, 19 cm⁻¹, 3.4 km/s, 9.5 ps, 1.2%; branch 2 at q = (1/11, 0, 0), ×2, 19 cm⁻¹, 2.8 km/s, 7.3 ps, 0.7%; branch 2 at q = (0, 1/11, 0), ×2, 19 cm⁻¹, 3.1 km/s, 5.8 ps, 0.7%; branch 3 at q = (0, 1/11, 1/11), ×2, 45 cm⁻¹, 4.7 km/s, 3.0 ps, 0.6%; branch 1 at q = (0, 1/11, −1/11), ×2, 8 cm⁻¹, 2.9 km/s, 5.9 ps, 0.5%. The modes nearest Γ also stand for the longer waves that the mesh misses, so their shares, and those of the lowest frequencies, depend on the mesh.", "It would be 10% higher without four-phonon scattering, the same with one isotope of each element, and 1% lower by relaxation times, which treat every collision as resisting the flow. Tunnelling between modes gives 33% of it, or 0.47 W/(m K), which is left out of the shares of the heat above. Our own correction for the longest sound waves, which phono3py's mesh samples poorly, gives 5% of the conductivity. In grains of 100 nm, whose walls scatter every phonon, it is 1.35 W/(m K), or 96% as much. That includes 0.47 W/(m K) of tunnelling, which was calculated again with the walls' scattering added to the modes' widths. Of the heat in those grains, tunnelling aside, half is carried below 81 cm⁻¹ and nine tenths below 501, and the lowest three branches carry 52%. With tunnelling, the conductivity within such a grain is 1.41 W/(m K) along a, 1.31 along b and 1.26 along c. Tunnelling isn't calculated again for the mean values without four-phonon scattering and with one isotope of each element, but is held at 0.47 W/(m K).", "By the fitted force constants, the lowest optical mode at Γ is 87 cm⁻¹, moving the atoms mostly along b, with 67% of its kinetic energy on Sr and 25% on F (12% on F1); and the lowest mode of the waves that double the cell, at q = (0, 1/2, 1/2), is 55 cm⁻¹, with 59% of its kinetic energy on Sr, 21% on Mo and 20% on F (15% on F3). A mode can be low because its atoms are heavy, so these shares needn't show which atom is held most loosely.", "At 300 K its phonons are strongly damped. Heat then also shifts their frequencies, which is left out, and can change the value by a third or more.", "A separate calculation of its harmonic spectrum, by frozen waves, found no imaginary mode at its own wavevectors.", "The remaining notes are on the crystal's structure and ground state.", "The crystal's relaxation began in space group R-3m with 8 atoms in the primitive cell, and didn't keep that symmetry."]}, "run_times": {"this_property": ["Drawing of randomly displaced supercells: 2 s on 4 vCPUs (AMD EPYC).", "r²SCAN+U single point, 77 runs (spin-polarised): from 21 s (64 atoms, 4 k-points) to 6.7 min (80 atoms, 9 k-points) on 16 vCPUs, summing to 96 min.", "r²SCAN+U single point, 12 runs (spin-polarised): from 62 s to 2.9 min (both of those: 64 atoms, 2 k-points) on 4 vCPUs (Intel Xeon), summing to 23 min.", "r²SCAN+U single point (80 atoms, 4 k-points, spin-polarised): 37 min on 16 vCPUs (Intel Xeon).", "PBEsol+U single point, 4 runs (16 atoms, spin-polarised): from 13 s (24 k-points, light settings) to 25 s (48 k-points) on 4 vCPUs (Intel Xeon), summing to 74 s.", "PBEsol+U single point (16 atoms, 168 k-points, spin-polarised): 17 s on 16 vCPUs (Intel Xeon).", "PBEsol+U search for the lowest filling of the orbitals, 2 runs (16 atoms, spin-polarised, light settings): 25 s (18 k-points) and 53 s (12 k-points) on 4 vCPUs (Intel Xeon).", "PBEsol+U relaxation, 2 runs (16 atoms, 48 k-points, spin-polarised): 6 s (2 steps) and 25 s (18 steps) on 16 vCPUs.", "PBEsol+U single point with band energies, 2 runs (16 atoms, 168 k-points, spin-polarised): 25 s (bands at 60 k-points) and 43 s (bands at 180 k-points) on 16 vCPUs (Intel Xeon).", "PBEsol+U DFPT permittivity and Born charges with their ground state (16 atoms, 60 k-points, further k-points of its own for the field's response, spin-polarised): 41 s on 16 vCPUs (Intel Xeon).", "phono3py and FourPhonon, phonon Boltzmann transport with three-phonon scattering and randomly sampled four-phonon processes, after a fit of force constants to given forces (8 atoms, 1,331 three-phonon q-points): 9.3 min on 16 vCPUs (AMD EPYC).", "Together these used 40 vCPU-hours."]}}